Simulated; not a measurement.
{"subject": "Diffusion of one Fe adatom on bare TaC(100)", "series": ["Adatoms on bare TaC(100), in which the adatom changes", "Fe adatoms on bare faces of compounds and semiconductors, in which the substrate changes"], "substrate": "The cell has Ta₃₆C₃₆ and one adatom, in 9.45 × 9.45 Å at 90°, and is 22.2 Å high. The slab was cut from the bulk crystal, with 4 atomic layers. The lowest 2 are held at the bulk's places. Its lattice constants are r²SCAN+rVV10's. The clean slab was relaxed in each semilocal method, also from one random shake, which found nothing lower by over 0.02 eV.", "method": {"r²SCAN+rVV10": "Plane-wave PAW in the DFT code, with a cutoff of 510 eV (the middle of a smooth one), 4 × 4 k-points shifted off Γ, Gaussian smearing of 0.15 eV extrapolated to zero, and a dipole correction. Spin is collinear, with a free moment. Each site and saddle is converged to 0.03 eV/Å on DFT's own forces, and each saddle's DFT curvature along its path is negative or nearly zero, unless a doubt says otherwise. Forces had an SCF tolerance of 1e-6 eV an atom, which is looser than the default. Each energy had the default, and the program's search for lower electronic states.", "rev-vdW-DF2": "Converged in the same way in the same cell, with a cutoff of 420 eV. Its points began at r²SCAN+rVV10's, and it had no search of its own for other sites or paths.", "RPBE": "Converged in the same way in the same cell, with a cutoff of 420 eV. Its points began at r²SCAN+rVV10's, and it had no search of its own for other sites or paths.", "search": "The learned potential PET-OMat-S v1.0.0, corrected to this case's 11 r²SCAN+rVV10 points, proposed the structures. From 6 unlike places it found 2 sites and traced 2 paths between sites. Exchange with the surface's atoms isn't covered. Every energy here is DFT's, but which sites a saddle joins, and the stability of each point in other directions, rest on that corrected potential.", "left_out": "The energies have no zero-point or thermal part, and no spin–orbit coupling. The cell is neutral, and the surface has no defects but those named."}, "known_errors": ["Against 87 measured barriers on flat faces, mostly of metals, r²SCAN+rVV10's median error is 26% (0.08 eV), more often too high than too low, which misses our mark of 20%. Between cases that share an adatom or a substrate and differ by over 0.1 eV, it has the right order in 169 of 186 pairs, with a mean error of 47% of the mean difference. The measurements have errors too, and those of different laboratories sometimes differ severalfold. Only 9 of them aren't on metals (Ge(001), Si(001), TiO2(110), graphene), and there the median error is 31% (0.09 eV), or 26% in PBEsol.", "Against 26 measured adsorption energies of metal atoms, nearly all on metals, r²SCAN+rVV10's median error is 26% (0.53 eV; always guessing the measured median gives 15%), and it binds too strongly in 21. That misses our mark of 10%.", "A harder search from other starts, begun on another potential, was made for 19 random cases of this sort (4 slower ones, on the less symmetric faces above all, had not ended, and may do worse). It changed 1 of 18 barriers by over 0.03 eV (+0.12 eV), and 3 more had a value in only one of the searches. Rearranged structures are only met by chance, and it met one over 0.1 eV below the usual search's lowest in 4 of those cases. In one its lowest site was 0.1 eV (3%) lower.", "Thicker or wider slabs of this sort weren't tried with an adatom."], "meanings": "An adsorption energy is from the clean slab and the free atom, and is negative where the atom binds. A barrier for hopping is the highest saddle on the lowest route that was found from the adatom's lowest site to a copy of it, less that site's energy. A structure counts as rearranged, and not as a site, if an atom of the slab has left its place, or if the adatom lies over 2 Å below where it would touch the slab from above (by covalent radii).", "energies_eV": {"barrier for hopping, in the easiest direction": {"r²SCAN+rVV10": 0.455, "rev-vdW-DF2": 0.269, "RPBE": 0.32}, "adsorption energy": {"r²SCAN+rVV10": -3.173, "rev-vdW-DF2": -3.268, "RPBE": -2.611}}, "agreement_between_methods": ["The barrier for hopping spans 0.186 eV among these 3 methods, or 53% of their mean size.", "The adsorption energy spans 0.657 eV among these 3 methods, or 22% of their mean size.", "They agree on the sign of each energy that more than one of them gives."], "rates_per_second": {"about": "At 25, 100, 250 and 400 °C, for crossing one copy of that saddle from the site that its barrier counts from, by transition-state theory with no tunnelling or recrossing. Every method takes r²SCAN+rVV10's prefactors, which treat the adatom alone, on a held slab, as a quantum harmonic oscillator. The prefactors haven't been checked against measurements, and an error of 0.1 eV in a barrier changes a rate 49-fold at 25 °C and 5.6-fold at 400 °C.", "hopping, in the easiest direction": {"prefactor": "1.2e12, 1.2e12, 1.2e12, 1.2e12 (from vibrations of 2.1, 2.1 and 8.0 THz at the site, and 5.3 and 5.8 THz across the saddle)", "r²SCAN+rVV10": "2.4e4, 8.4e5, 4.8e7, 4.6e8", "rev-vdW-DF2": "3.3e7, 2.7e8, 3.0e9, 1.1e10", "RPBE": "4.6e6, 5.6e7, 9.6e8, 4.7e9", "fastest_over_slowest": "1.4e3, 3.3e2, 62, 25"}}, "routes_in_r²SCAN+rVV10": {"barrier for hopping, in the easiest direction": "Routes of this height span the whole plane. On the corrected potential one of them has 1 move, of 3.1 Å, and advances by (-3.1, 0.0) Å."}, "sites_and_saddles_in_r²SCAN+rVV10": {"lowest site": {"nearest_neighbours_A": "1 C at 1.85, 3 Ta at 2.93, 1 Ta at 2.94", "height_over_the_clean_slab's_outermost_atom_A": 1.74, "most_displaced_atom_of_the_slab": "C, by 0.11 Å", "adatom's_Bader_charge_e": 0.07, "adatom's_Hirshfeld_moment_muB": 3.29, "cell's_moment_muB": 2.74, "change_in_the_work_function_eV": 0.3, "atoms_around_the_adatom_A": "Fe 0.00 0.00 0.00; C 0.00 0.00 -1.85; Ta -1.60 1.60 -1.86; Ta -1.60 -1.60 -1.86; Ta 1.60 1.60 -1.86; Ta 1.60 -1.60 -1.86; C -3.16 0.00 -1.74; C 0.00 3.16 -1.74; C 0.00 -3.16 -1.74; C 3.16 0.00 -1.74; Ta 0.00 0.00 -3.99"}, "saddle of the hop": {"energy_over_the_lowest_site_eV": 0.455, "nearest_neighbours_A": "2 C at 2.17, 2 Ta at 2.49", "height_over_the_clean_slab's_outermost_atom_A": 1.66, "most_displaced_atom_of_the_slab": "C, by 0.14 Å", "adatom's_Bader_charge_e": 0.22, "adatom's_Hirshfeld_moment_muB": 3.33, "cell's_moment_muB": 3.27, "change_in_the_work_function_eV": 0.17, "adatom's_rough_share_of_the_motion_along_the_path": 0.88, "atoms_around_the_adatom_A": "Fe 0.00 0.00 0.00; C 1.55 0.00 -1.52; C -1.55 0.00 -1.52; Ta 0.00 1.69 -1.83; Ta 0.00 -1.69 -1.83; C -1.58 -3.17 -1.68; C -1.58 3.17 -1.68; C 1.58 -3.17 -1.68; C 1.58 3.17 -1.68; Ta -3.16 -1.58 -1.83; Ta -3.15 1.58 -1.83; Ta 3.16 -1.58 -1.83; Ta 3.16 1.58 -1.83"}}, "clean_surface": {"work_function_eV": {"r²SCAN+rVV10": 3.59, "rev-vdW-DF2": 3.88, "RPBE": 3.41}, "top_layer's_d_band_centre_from_the_Fermi_level_eV": {"r²SCAN+rVV10": {"Ta": 0.7}}}, "free_atom": {"moment_muB": {"r²SCAN+rVV10": 4.0, "rev-vdW-DF2": 4.0, "RPBE": 4.0}}, "run_times": ["r²SCAN+rVV10 relaxation of a clean slab (72 atoms): 499 s on 16 vCPUs (AMD EPYC).", "search for sites and paths on the learned potential PET-OMat-S v1.0.0 (73 atoms): 77 s on 8 vCPUs (AMD EPYC).", "r²SCAN+rVV10 single points that steer the search in the DFT code, 2 runs (73 atoms): 21 to 23 s each on one H100.", "search for sites and paths on the learned potential PET-OMat-S v1.0.0, corrected to the DFT points so far, 2 runs (73 atoms): 107 to 138 s each on 8 vCPUs (AMD EPYC, Intel Xeon).", "r²SCAN+rVV10 points that settle a minimum, and its search for lower states, in the DFT code (73 atoms): 48 s on one H100.", "r²SCAN+rVV10 points that settle a saddle, and its search for lower states, in the DFT code (73 atoms): 86 s on one H100.", "r²SCAN+rVV10 single point of a clean slab, with the search for lower states, in the DFT code (72 atoms): 464 s on 16 vCPUs (AMD EPYC).", "r²SCAN+rVV10 states of a free atom in the DFT code (1 atoms): 74 s on 8 vCPUs (AMD EPYC).", "r²SCAN+rVV10 single points for the adatom's vibrations in the DFT code, 2 runs (73 atoms): 50 to 53 s each on one H100.", "rev-vdW-DF2 relaxation of a clean slab, 2 runs (72 atoms): 44 to 298 s each on 16 vCPUs (AMD EPYC).", "rev-vdW-DF2 single point of a clean slab, with the search for lower states, in the DFT code (72 atoms): 289 s on 16 vCPUs (AMD EPYC).", "rev-vdW-DF2 states of a free atom in the DFT code (1 atoms): 234 s on 8 vCPUs (AMD EPYC).", "rev-vdW-DF2 points that settle a minimum, and its search for lower states, in the DFT code (73 atoms): 37 s on one H100.", "rev-vdW-DF2 points that settle a saddle, and its search for lower states, in the DFT code (73 atoms): 73 s on one H100.", "RPBE relaxation of a clean slab, 2 runs (72 atoms): 25 to 300 s each on 16 vCPUs (AMD EPYC).", "RPBE single point of a clean slab, with the search for lower states, in the DFT code (72 atoms): 260 s on 16 vCPUs (AMD EPYC).", "RPBE states of a free atom in the DFT code (1 atoms): 76 s on 8 vCPUs (AMD EPYC).", "RPBE points that settle a minimum, and its search for lower states, in the DFT code (73 atoms): 28 s on one H100.", "RPBE points that settle a saddle, and its search for lower states, in the DFT code (73 atoms): 65 s on one H100."]}